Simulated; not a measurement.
{"formula": "Ti2TaPd3", "space_group": "Cmmm", "property": "orbital make-up of the electronic states", "method": {"name": "r²SCAN, with Löwdin's projections of the states", "program": "our DFT code", "known_error": "In our tests on 61 crystals, our DFT code and VASP agreed within 0.05 eV on a centre and 1 point on a share nine times in ten, but another choice of orbitals often changes a share by 10 to 60% of itself, and typically moves a centre by 0.1 eV, or by 0.3 for an early metal's d and 0.7 for a metal's p."}, "notes": ["Our DFT code projects the states on free atoms' orbitals, made orthogonal by Löwdin's method, and our own script averages over energy, so counts and shares are approximate.", "A shell's centre is the mean energy of the middle 80% of its filled states, over all its element's atoms, and its marks are the means around their 10% and 90% points. Its count includes its share of the bonds, so a formally empty shell has one too.", "Energies are from the Fermi level, and states are counted down to −12 eV, or −17 for Ti 3d and Ta 5d. A shell may have gaps between its marks, so its centre is a mean and needn't be a level. Weight in a distant band can pull a mark far out, and the centre too.", "Densities of states are of both spins, and are converged to about 5%, except beside narrow peaks and in dips. Those at the Fermi level are averaged over about 0.1 eV, so beside a steep edge they take in its tail.", "The rest of the states lies in shells that aren't named, such as most elements' outer s, or in no orbital, as between the atoms. Most metals' empty p shells aren't projected on, so their neighbours' counts and shares take in part of that weight.", "These states are calculated without spin–orbit coupling, which would split Ta 5d.", "The remaining notes are on the crystal's structure and ground state.", "r²SCAN can give a metal moments that are too large, or that the real one lacks, and can choose the wrong order."], "structure": {"cell": {"a": 3.977, "b": 11.881, "c": 3.962}, "sites": [["Ti", "4i", 0, 0.3347, 0], ["Ta", "2a", 0, 0, 0], ["Pd", "2c", 0.5, 0, 0.5], ["Pd", "4j", 0, 0.1672, 0.5]], "relaxed_in": "r²SCAN", "starting_structure": "a calculated one from the Alexandria database"}, "values": {"filled_shells": {"Ti 3d": {"electrons_per_atom": 2.8, "centre_eV": -1.74, "lower_mark_eV": -4.8, "upper_mark_eV": -0.3}, "Ta 5d": {"electrons_per_atom": 4.0, "centre_eV": -2.3, "lower_mark_eV": -5.1, "upper_mark_eV": -0.3}, "Pd 4d": {"electrons_per_atom": 9.2, "centre_eV": -3.89, "lower_mark_eV": -5.2, "upper_mark_eV": -2.2}}, "states_at_the_fermi_level_per_eV_per_atom": 0.78, "mean_states_per_eV_per_atom_in_ranges_from_the_fermi_level": {"−1.5 to 0 eV": 0.86, "−0.3 to 0 eV": 0.74, "0 to 0.3 eV": 0.88, "0 to 1.5 eV": 0.97}, "shares_at_the_fermi_level_percent": {"Ti 3d": 44, "Ta 5d": 27, "Pd 4d": 17, "the rest": 12}, "states_at_the_fermi_level_per_eV_per_atom_of_its_element": {"Ti 3d": 1.04, "Ta 5d": 1.26, "Pd 4d": 0.27}}, "ground_state": {"method": "r²SCAN", "program": "our DFT code", "energy_above_hull_meV_per_atom": 85, "magnetic_order": "antiferromagnetic"}, "notes_on_the_results": {"notes": ["Within 1.5 eV of the Fermi level the density of states, per eV and atom and averaged over about 0.1 eV, is highest (1.32) at +1.30 eV. Within 1.5 eV of the Fermi level it is lowest (0.58) at the lower end of that range."]}, "run_times": {"this_property": ["Our DFT code, r²SCAN single point with density of states (12 atoms, 10×10×10 k-mesh, 19×19×19 k-mesh for the density of states, spin-polarised): 2.9 min on 16 vCPUs (AMD EPYC)."]}}